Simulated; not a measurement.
{"formula": "Ba2(CN2)F2", "space_group": "P-3m1", "property": "large polarons", "method": {"name": "r²SCAN, by Fröhlich's model and Feynman's solution of it, from the band masses, the Born charges and the vibrations at Γ", "program": "dft", "known_error": "In our tests on six simple semiconductors and halides, the electrons' coupling lay within 20% of the value that follows from measurements in five (listed by Devreese, arXiv:cond-mat/0004497) and was half of it in CuCl (whose measured phonon we took from memory), and holes, edges of d or f bands and compounds of Pb, Bi or Po weren't tested."}, "notes": ["Masses are in electron masses, at the polar phonons' energy from each band edge, and α is the Fröhlich coupling. The model leaves out short-range forces, which can trap a carrier whatever its α.", "The remaining notes are on the crystal's structure and ground state.", "The gap in r²SCAN is typically 20 to 30% too narrow, by our tests."], "caution": "Some of these results are doubtful; see the notes after them.", "values": {"electron_frohlich_coupling": 3.62, "electron_polaron_binding_meV": 158, "electron_polaron_mass_m_e": 1.4, "hole_frohlich_coupling": null, "hole_polaron_binding_meV": null, "hole_polaron_mass_m_e": null, "mean_longitudinal_polar_phonon_meV": 41}, "structure": {"cell": {"a": 4.349, "c": 8.614}, "sites": [["Ba", "2d", "1/3", "2/3", 0.2908], ["C", "1a", 0, 0, 0], ["N", "2c", 0, 0, 0.143], ["F", "2d", "1/3", "2/3", 0.5984]], "relaxed_in": "r²SCAN", "starting_structure": "a calculated one, made by putting other elements into a structure from the Materials Project or the Crystallography Open Database and relaxing it with the learned potential PET-OMat"}, "ground_state": {"method": "r²SCAN", "program": "dft", "energy_above_hull_meV_per_atom": 6, "magnetic_order": "none"}, "notes_on_the_results": {"notes": ["ε∞ is 2.65 and ε₀ is 7.80, and 1/ε∞ − 1/ε₀, as a mean over directions, is 0.250. The longitudinal polar modes that screen most lie at about 40 meV.", "Electrons, at Γ: the conductivity mass is 0.61, and α uses ⟨√m⟩² = 0.62. Summed over the polar modes, α is 3.62, and with a mean phonon of 41 meV the length √(ħ/2mω) is 12.2 Å. The polaron is bound by 158 meV, and its mass is 1.4.", "Holes, at L: the conductivity mass is 11, and α uses ⟨√m⟩² = 13. Summed over the polar modes, α is 16.39, and with a mean phonon of 42 meV the length √(ħ/2mω) is 2.6 Å. The polaron is bound by 1310 meV, and its mass is 33000. With the band's anisotropy, the coupling is taken to add to the polaron's mass as α = 20.36 would in a round band. By direction and band, the masses run from about 6.4 to 33 or more, so one mass stands for them only roughly. The polaron's binding and mass are unsure, since so strongly coupled a carrier may well trap itself and hop, which a large polaron's model doesn't describe. None of these numbers for the holes counts as a value, since in r²SCAN another valley at K, or a flat stretch of the band, lies within 0.05 eV of their edge, and the model leaves that out."]}, "run_times": {"this_property": ["r²SCAN DFPT Γ-point phonons, permittivity and Born charges with their ground state (7 atoms, 81 k-points, further k-points of its own for the field's response): 13 s on 16 vCPUs (AMD EPYC).", "r²SCAN single point with band energies, 5 runs (7 atoms, 81 k-points): from 4 s (bands at 4 k-points) to 11 s (bands at 56 k-points) on 4 vCPUs, summing to 32 s.", "Together these used 5.6 vCPU-minutes."]}}